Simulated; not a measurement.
{"formula": "ScCuP2", "space_group": "Fmm2", "property": "Bader charges", "method": {"name": "r²SCAN, with Bader's analysis of the density", "program": "our DFT code", "known_error": "In our tests on over 100 crystals, our DFT code's and VASP's mean charges of an element differed by 0.01 e in the median, and by about 0.3 e at most, in perchlorates, where our DFT code's match a calculation with all the electrons."}, "notes": ["Sites are numbered by element in the order of the structure's list, and are given only where an element's atoms differ by 0.05 e or more.", "A Bader charge is not an oxidation state: in a salt it's usually smaller, and in an alloy it also counts how the atoms share the space.", "Our own script averages the atoms' charges, and gives any maximum of the density on a bond between two like atoms of a non-metal or metalloid to those atoms.", "Electrons between the atoms, as in an electride, count as an atom's unless the density has a maximum there."], "caution": "The crystal's structure or ground state is in some doubt; see the notes after the results.", "structure": {"cell": {"a": 5.062, "b": 18.897, "c": 5.068}, "sites": [["Sc", "8c", 0, 0.1157, 0], ["Cu", "8b", 0.25, 0.25, 0.2503], ["P", "8c", 0, 0.1668, 0.5], ["P", "8d", 0.2217, 0, 0.7241]], "relaxed_in": "r²SCAN", "starting_structure": "a calculated one from the Alexandria database"}, "values": {"mean_charges_e": {"Sc": 1.66, "Cu": 0.18, "P": -0.92}, "charges_of_unlike_sites_e": {"P1": -1.23, "P2": -0.6}, "mean_basin_volumes_Å3": {"Sc": 10.4, "Cu": 11.3, "P": 19.4}}, "ground_state": {"method": "r²SCAN", "program": "our DFT code", "energy_above_hull_meV_per_atom": 58, "magnetic_order": "none"}, "notes_on_the_results": {"notes": ["The remaining notes are on the crystal's structure and ground state.", "Another structure of this formula, one built by analogy with a form of YCuP₂, in space group P4/nmm, lies 16 meV per atom below the crystal."]}, "run_times": {"this_property": ["Our DFT code, r²SCAN single point with Bader charges (8 atoms, 768 k-points): 66 s on 4 vCPUs (Intel Xeon)."]}}